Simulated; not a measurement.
{"formula": "Ca3In2Ge3O12", "space_group": "Ia-3d", "property": "refractive index and optical absorption", "method": {"name": "r²SCAN by independent particles, moved to HSE06's gap, without excitons, local fields, phonons or spin–orbit coupling", "program": "dft", "known_error": "In our tests on 54 crystals with direct gaps over 1.2 eV, it missed the refractive index measured below the gap by 3% on average, while Abbe numbers were about a quarter too high, and absorption near the edge was often only half the measured."}, "notes": ["The remaining notes are on the crystal's structure and ground state.", "The gap in r²SCAN is typically 20 to 30% too narrow, by our tests."], "structure": {"cell": {"a": 12.602}, "sites": [["Ca", "24c", 0.125, 0, 0.25], ["In", "16a", 0, 0, 0], ["Ge", "24d", 0.375, 0, 0.25], ["O", "96h", 0.0349, 0.0552, 0.6578]], "relaxed_in": "r²SCAN", "starting_structure": "a calculated one from the Materials Project"}, "values": {"refractive_index_at_long_wavelengths": 1.82, "electronic_permittivity": 3.31, "refractive_index_at_589_nm": 1.85, "abbe_number": 44, "onset_of_direct_absorption_at_1_per_μm_eV": 4.9, "onset_above_band_gap_eV": 0.29, "onset_of_direct_absorption_at_10_per_μm_eV": 5.56, "direct_absorption_at_589_nm_per_μm": 0, "efficiency_of_an_ideal_solar_cell_0.5_μm_thick_by_direct_absorption_percent": 0.0}, "ground_state": {"method": "r²SCAN", "program": "dft", "energy_above_hull_meV_per_atom": 0, "magnetic_order": "none"}, "notes_on_the_results": {"notes": ["Every transition is moved up by 1.07 eV, which makes the least direct gap 4.60 eV, as in HSE06. That is also its band gap.", "The transition across r²SCAN's least direct gap, at Γ, is forbidden or nearly so: its Kane energy 2|p|²/m is under 0.01 eV. The first transition at that point whose mean Kane energy is 1 eV or more lies 0.23 eV higher.", "Up to 12 eV, the mean ε₂, smoothed by 0.1 eV, has peaks of 4.2 at 10.6 eV and 3.8 at 11.5 eV.", "The onsets share the error of HSE06's gap. In our tests on crystals other than halides to which it gave 4 to 6 eV, HSE06 missed 14 measured band gaps by 0.4 eV on average, nearly always too narrow, and 28 edges of absorption by as much, either way."]}, "run_times": {"this_property": ["HSE06 single point (80 atoms, 2×2×2 k-mesh): 31 s on 32 vCPUs (AMD EPYC).", "r²SCAN single point with independent-particle optics (80 atoms, 3×3×3 k-mesh, 621 bands, k·p interpolation between the k-points): 73 s on 16 vCPUs (AMD EPYC).", "r²SCAN single point with independent-particle optics (80 atoms, 3×3×3 k-mesh, 1 k-point for the optics, 191 empty bands): 47 s on 16 vCPUs (Intel Xeon).", "Together these used 49 vCPU-minutes."]}}